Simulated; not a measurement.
{"film": "amorphous La₂Si₂O₇", "guest": "Nb", "method": "Plane-wave PAW DFT in our DFT code, at Γ, in fixed periodic cells with one added atom of the guest. Many starts were proposed by a learned potential, and r²SCAN found every structure here, with a cutoff of 330 eV, coarse grids and a held total spin. Energies are single points at those structures, with a free spin and the program's search for lower electronic states, in r²SCAN, r²SCAN+rVV10 and PBEsol at 570 eV, and in HSE06 and DD-PBE0 at 510 eV. (The cutoffs are smooth, and the program's warnings quote their upper ends, 10% higher.) Another method may prefer another site, spin or path than r²SCAN's. DD-PBE0 is PBE0 with 1/ε∞ of exact exchange, here 0.31. A full shell with a wide gap was tested for a magnetic state only in r²SCAN. There is no spin–orbit coupling, and no thermal or zero-point term. A cell's highest filled and lowest empty Kohn–Sham levels are given where they lie at the guest, shifted for its images, which can put them outside the gap.", "cells": "The film is modelled by 6 periodic cells, with no surface, which were chosen from 8 for a low energy, a wide gap and few dangling bonds. First the learned potential PET-MAD-S 1.6 quenched them from the melt at a median rate of about 70 K/ps, with springs to keep hot anions from pairing. r²SCAN, in an earlier build of our DFT code, then aged each by keeping whichever of over 100 local disturbances lowered it, and r²SCAN+rVV10 relaxed it to zero stress. This record uses 2 of them.", "check_against_measurements": "We found no measured energy of solution or charge level to check these against. Ten ions' bonds in silica, two silicate glasses and As₂Se₃ were a mean of 3.7% from those in X-ray absorption, and mostly too long, which missed our mark of 3%. The measured ions have compensating charges nearby, which these lack, and six are in a glass of another composition.", "known_errors": "Cells scatter by a median 0.14 eV, and in 10 trials another seed's first search moved the stablest energy by a mean of 0.15 eV (each about 6% of a typical one), and at worst by 0.65 eV. In cells four times as large, 9 energies at charge +1 moved by a mean of 0.02 eV (about 1%), 16 at +2 by 0.10 eV (2%), and 10 at higher charges by 0.25 eV (5%), and at worst by 0.53 eV. About a tenth of charged sites have a potential that is centred away from the guest, and can be further off. VASP's r²SCAN, at the same structures, differed from 21 energies of solution by a mean of 0.04 eV (1.5%). A search twice as hard found a site over 0.1 eV lower for 16 of 81 charges, and ended that much higher for 3. Real films have rarer and deeper sites, and other defects, than a few small cells do, and their density may differ.", "film_alone": {"atoms_in_a_cell": {"La": 20, "O": 70, "Si": 20}, "density_g_per_cm3": 4.71, "r²SCAN_permittivity_at_Γ_as_a_median_of_three_cells": {"static": 13.55, "optical": 3.24}, "gap_at_Γ_eV": {"r²SCAN": 4.78, "r²SCAN+rVV10": 4.72, "PBEsol": 4.19, "HSE06": 6.01, "DD-PBE0": 7.32}}, "definitions": "An energy of solution is that of moving one atom from its own crystal (bcc Nb, relaxed in each semilocal method on a dense mesh), or from the vacuum, to the lowest site found in a cell. Any electrons go to or from the middle of that method's gap. A real contact sets another Fermi level, and each eV higher adds the charge × 1 eV, so a negative energy needn't mean that the metal dissolves. A charge is the whole cell's, and needn't be the guest's oxidation state. Its images are corrected by Kumagai and Oba's scheme. Charges from 0 to +5 were tried. A learned potential relaxed over 100 starts in a cell, in its voids and its bonds, and at each charge r²SCAN relaxed the lowest few and some others. In cell 1 r²SCAN also started from low sites found there for W, Ta and Mo. In cell 2 r²SCAN also started from low sites found there for Mo, Ta and W. The guest replaces no atom, so a slow reaction with the film could end lower. A charge has values only if r²SCAN leaves no loose electron, hole or spin in the film in at least half of the cells, though the film's own bonds may take up or give a pair of electrons. A level under 0 or over the gap lies in a band. Two of the film's atoms count as bonded up to 0.33 Å over their covalent radii's sum, unless both are Si, Ge, B or P and they share two or more N, O or C neighbours. A bond is listed as broken or made only if their distance also changes by over 0.5 Å, and a metal's contacts with metals, Si or Ge aren't listed.", "stablest_charge_at_mid-gap": {"r²SCAN": "+4", "r²SCAN+rVV10": "+4", "PBEsol": "+4", "HSE06": "+4", "DD-PBE0": "+4"}, "its_mean_energy_of_solution_eV": {"from_its_crystal": {"r²SCAN": -2.5, "r²SCAN+rVV10": -2.75, "PBEsol": -1.97}, "from_the_free_atom": {"r²SCAN": -8.92, "r²SCAN+rVV10": -9.51, "PBEsol": -9.68, "HSE06": -9.09, "DD-PBE0": -9.46}}, "references'_moments_μB": {"the_free_atom": 5.0}, "mean_charge_levels_over_the_valence_edge_eV": {"r²SCAN": {"+5/+4": 2.22, "+4/+3": 3.28, "+3/0": 3.99}, "r²SCAN+rVV10": {"+5/+4": 2.21, "+4/+3": 3.25, "+3/+1": 3.97, "+1/0": 3.98}, "PBEsol": {"+5/+4": 2.09, "+4/+3": 3.02, "+3/0": 3.56}, "HSE06": {"+5/+4": 2.84, "+4/+3": 4.11, "+3/0": 4.75}, "DD-PBE0": {"+5/+4": 3.52, "+4/+3": 4.85, "+3/+1": 5.52, "+1/0": 5.57}}, "methods_agree_on": {"the_stablest_charge": true, "the_sign_from_its_crystal": true, "the_sign_from_the_free_atom": true}, "by_charge": {"0": {"mean_from_its_crystal_eV": {"r²SCAN+rVV10": 2.97, "PBEsol": 3.36}, "mean_from_the_free_atom_eV": {"r²SCAN+rVV10": -3.79, "PBEsol": -4.35, "HSE06": -2.74, "DD-PBE0": -2.65}, "r²SCAN_lowest_sites": {"cell 1": {"film's_bonds_changed": {"broken": {"La–O": 4, "Si–O": 1}, "made": {"La–O": 3}}, "neighbours_Å": "O 1.98, O 2.20, O 2.36, O 2.54, Si 2.60", "guest's_Bader_charge_e": 1.31, "cell's_moment_μB": 3.0, "guest's_Hirshfeld_moment_μB": 2.12, "highest_filled_level": {"over_the_film's_valence_edge_eV": 3.56, "share_on_the_guest": 0.61}, "atoms_within_3.6_Å_of_the_guest_xyz": "O 1.65 -0.39 1.02; O -0.50 2.14 -0.14; O -1.94 0.39 -1.29; O -1.09 0.15 2.29; Si 1.53 -0.73 -1.98; Si -1.59 1.99 -1.34; O 1.05 2.37 2.19; O -0.87 -2.46 2.21; O 2.76 0.41 -2.01; Si -1.76 -1.24 2.73; La -1.56 -1.47 -2.85"}, "cell 2": {"from_its_crystal_eV": 3.04, "film's_bonds_changed": {"broken": {"La–O": 2, "Si–O": 1}, "made": {"La–O": 2}}, "neighbours_Å": "O 1.85, O 2.02, O 2.19, O 2.23, O 2.29", "guest's_Bader_charge_e": 1.67, "cell's_moment_μB": 1.0, "guest's_Hirshfeld_moment_μB": 0.78, "highest_filled_level": {"over_the_film's_valence_edge_eV": 3.22, "share_on_the_guest": 0.41}, "lowest_empty_level": {"over_the_film's_valence_edge_eV": 4.41, "share_on_the_guest": 0.37}}}}, "+1": {"mean_from_its_crystal_eV": {"r²SCAN+rVV10": 1.36, "PBEsol": 1.98}, "mean_from_the_free_atom_eV": {"r²SCAN+rVV10": -5.4, "PBEsol": -5.73, "HSE06": -4.45, "DD-PBE0": -4.55}, "r²SCAN_lowest_sites": {"cell 1": {"charge_correction_in_that_eV": 0.08, "film's_bonds_changed": {"broken": {"La–O": 14, "Si–O": 1}, "made": {"La–O": 15}}, "neighbours_Å": "O 1.94, O 2.00, O 2.11, O 2.13, O 2.29, O 2.69", "guest's_Bader_charge_e": 2.08, "cell's_moment_μB": 2.0, "guest's_Hirshfeld_moment_μB": 1.39, "highest_filled_level": {"over_the_film's_valence_edge_eV": 3.18, "share_on_the_guest": 0.6}, "lowest_empty_level": {"over_the_film's_valence_edge_eV": 4.54, "share_on_the_guest": 0.51}, "atoms_within_3.6_Å_of_the_guest_xyz": "O 0.17 -0.51 -1.86; O -1.88 -0.18 0.68; O 2.06 -0.17 0.43; O 0.34 -2.06 0.46; O -0.91 2.04 -0.51; O 0.50 0.44 2.61; La 0.77 2.34 -2.30; La -1.88 1.95 2.11; La 2.11 -2.17 -1.64; Si -0.49 -3.43 0.12; La 1.98 -1.73 2.31; Si -3.44 -0.47 0.52; Si 3.55 0.24 -0.04"}, "cell 2": {"from_its_crystal_eV": 1.32, "charge_correction_in_that_eV": 0.05, "film's_bonds_changed": {"broken": {"La–O": 29, "Si–O": 3}, "made": {"La–O": 28, "Si–O": 3}}, "guest's_Bader_charge_e": 2.08, "cell's_moment_μB": 2.0, "guest's_Hirshfeld_moment_μB": 1.42, "lowest_empty_level": {"over_the_film's_valence_edge_eV": 4.38, "share_on_the_guest": 0.52}, "atoms_within_3.6_Å_of_the_guest_xyz": "O 1.45 0.04 1.42; O -0.87 1.82 0.45; O -1.59 -0.41 -1.33; O 1.05 -1.65 -0.94; O 1.63 1.12 -0.95; O -1.63 -1.01 1.40; Si 0.60 -3.06 -0.23; Si 1.80 1.10 -2.55; La 0.08 -1.45 3.01; O 0.33 0.88 -3.26; Si -2.66 0.05 2.10; O 1.17 -2.98 1.31; La 3.15 -1.38 0.75; La -2.89 1.74 -1.22; O -3.44 0.66 0.81"}}}, "+3": {"mean_from_its_crystal_eV": {"r²SCAN+rVV10": -1.86, "PBEsol": -1.04}, "mean_from_the_free_atom_eV": {"r²SCAN": -8.03, "r²SCAN+rVV10": -8.62, "PBEsol": -8.75, "HSE06": -7.98, "DD-PBE0": -8.27}, "r²SCAN_lowest_sites": {"cell 1": {"from_its_crystal_eV": -1.44, "charge_correction_in_that_eV": 0.62, "film's_bonds_changed": {"broken": {"La–O": 37, "Si–O": 1}, "made": {"La–O": 33, "Si–O": 1}}, "guest's_Bader_charge_e": 2.11, "cell's_moment_μB": 2.0, "guest's_Hirshfeld_moment_μB": 1.31, "highest_filled_level": {"over_the_film's_valence_edge_eV": 3.19, "share_on_the_guest": 0.59}, "atoms_within_3.6_Å_of_the_guest_xyz": "O 0.40 0.57 1.76; O -0.37 -2.03 0.16; O -0.81 1.85 -0.75; O 1.87 1.17 -0.46; O -2.14 -0.04 0.85; O -0.08 -0.19 -2.33; Si -0.88 3.08 0.28; Si -2.53 1.18 1.85; Si -1.71 -2.92 -0.06; Si 2.06 2.69 0.01; La -2.13 1.06 -2.52; O 0.70 3.36 0.70; O -1.79 2.61 1.56; Si 1.03 0.21 -3.43"}, "cell 2": {"from_its_crystal_eV": -1.77, "charge_correction_in_that_eV": 0.83, "film's_bonds_changed": {"broken": {"La–O": 31, "Si–O": 3}, "made": {"La–O": 27, "Si–O": 3}}, "neighbours_Å": "O 1.91, O 1.98, O 2.07, O 2.10, O 2.17, O 2.32", "guest's_Bader_charge_e": 2.47, "cell's_moment_μB": 2.0, "guest's_Hirshfeld_moment_μB": 0.81, "lowest_empty_level": {"over_the_film's_valence_edge_eV": 3.68, "share_on_the_guest": 0.48}, "atoms_within_3.6_Å_of_the_guest_xyz": "O 1.23 -0.13 1.46; O -1.48 -0.42 -1.24; O -0.83 1.82 0.52; O 1.53 1.08 -0.94; O 1.04 -1.68 -0.91; O -1.51 -0.99 1.46; Si 0.57 -3.08 -0.21; Si 1.78 1.05 -2.54; Si -2.62 0.01 2.14; O 0.33 0.86 -3.29; O 1.13 -3.02 1.34; La 0.06 -1.62 3.14; O -3.40 0.58 0.82; La 3.15 -1.43 0.80; La -2.91 1.74 -1.19"}}}, "+4": {"mean_from_its_crystal_eV": {"r²SCAN": -2.5, "r²SCAN+rVV10": -2.75, "PBEsol": -1.97}, "mean_from_the_free_atom_eV": {"r²SCAN": -8.92, "r²SCAN+rVV10": -9.51, "PBEsol": -9.68, "HSE06": -9.09, "DD-PBE0": -9.46}, "r²SCAN_lowest_sites": {"cell 1": {"charge_correction_in_that_eV": 1.35, "film's_bonds_changed": {"broken": {"La–O": 37, "Si–O": 1}, "made": {"La–O": 33, "Si–O": 1}}, "neighbours_Å": "O 1.80, O 2.07, O 2.12, O 2.13, O 2.24, O 2.29", "guest's_Bader_charge_e": 2.48, "cell's_moment_μB": 1.0, "guest's_Hirshfeld_moment_μB": 0.73, "highest_filled_level": {"over_the_film's_valence_edge_eV": 2.16, "share_on_the_guest": 0.61}, "lowest_empty_level": {"over_the_film's_valence_edge_eV": 3.76, "share_on_the_guest": 0.51}, "atoms_within_3.6_Å_of_the_guest_xyz": "O 0.80 0.21 1.60; O -0.32 -2.04 0.04; O -0.83 1.77 -0.82; O -1.99 -0.08 0.76; O 0.00 -0.23 -2.23; O 1.92 1.11 -0.57; Si -0.85 3.04 0.19; Si -2.47 1.13 1.76; O -1.65 2.51 1.53; Si 2.12 2.64 -0.08; Si -1.67 -2.94 -0.14; O 0.74 3.26 0.60; Si 1.07 0.15 -3.39; La -2.10 1.04 -2.71"}, "cell 2": {"from_its_crystal_eV": -2.62, "charge_correction_in_that_eV": 1.54, "film's_bonds_changed": {"broken": {"La–O": 31, "Si–O": 3}, "made": {"La–O": 27, "Si–O": 3}}, "neighbours_Å": "O 1.92, O 1.97, O 2.07, O 2.10, O 2.15, O 2.32", "guest's_Bader_charge_e": 2.49, "cell's_moment_μB": 1.0, "guest's_Hirshfeld_moment_μB": 0.78, "highest_filled_level": {"over_the_film's_valence_edge_eV": 2.04, "share_on_the_guest": 0.66}, "atoms_within_3.6_Å_of_the_guest_xyz": "O 1.26 -0.12 1.45; O -1.47 -0.42 -1.23; O -0.80 1.83 0.53; O 1.52 1.09 -0.96; O 1.02 -1.67 -0.89; O -1.49 -0.99 1.47; Si 0.53 -3.08 -0.23; Si 1.78 1.04 -2.56; Si -2.60 0.02 2.14; O 0.33 0.86 -3.30; O 1.08 -3.04 1.33; O -3.35 0.60 0.81; La 3.09 -1.55 0.79; La 0.04 -1.62 3.17; La 2.13 2.77 0.85; La -2.90 1.73 -1.24"}}}, "+5": {"mean_from_its_crystal_eV": {"r²SCAN": -2.33, "r²SCAN+rVV10": -2.61, "PBEsol": -1.96}, "mean_from_the_free_atom_eV": {"r²SCAN": -8.75, "r²SCAN+rVV10": -9.37, "PBEsol": -9.67, "HSE06": -8.92, "DD-PBE0": -9.32}, "r²SCAN_lowest_sites": {"cell 1": {"from_its_crystal_eV": -2.22, "charge_correction_in_that_eV": 2.34, "film's_bonds_changed": {"broken": {"La–O": 25, "Si–O": 2}, "made": {"La–O": 25, "Si–O": 2}}, "neighbours_Å": "O 1.79, O 1.82, O 2.01, O 2.05, O 2.08", "guest's_Bader_charge_e": 2.79, "cell's_moment_μB": 0, "lowest_empty_level": {"over_the_film's_valence_edge_eV": 2.89, "share_on_the_guest": 0.6}, "atoms_within_3.6_Å_of_the_guest_xyz": "O 0.27 0.07 -1.77; O 1.51 0.46 0.90; O 0.43 -1.94 0.29; O -0.88 1.85 0.02; O -1.85 -0.54 0.79; Si -0.44 2.75 1.33; O -0.27 1.83 2.64; Si -1.95 -1.74 1.91; Si -0.56 -3.21 -0.17; La 1.93 -1.81 2.25; O -0.84 -1.52 3.05; O -0.95 -2.95 -1.70; O -2.56 0.54 -2.43"}, "cell 2": {"from_its_crystal_eV": -2.44, "charge_correction_in_that_eV": 2.51, "film's_bonds_changed": {"broken": {"La–O": 31, "Si–O": 3}, "made": {"La–O": 26, "Si–O": 3}}, "guest's_Bader_charge_e": 2.89, "cell's_moment_μB": 0, "lowest_empty_level": {"over_the_film's_valence_edge_eV": 2.21, "share_on_the_guest": 0.64}, "atoms_within_3.6_Å_of_the_guest_xyz": "O 1.20 -0.21 1.44; O -1.44 -0.45 -1.21; O -0.72 1.77 0.50; O 1.44 1.01 -0.97; O 0.90 -1.65 -0.80; O -1.42 -0.97 1.41; Si 0.53 -3.14 -0.23; Si 1.76 0.98 -2.58; Si -2.58 -0.01 2.11; O 0.30 0.81 -3.32; O -3.32 0.58 0.78; O 1.08 -3.11 1.33"}}}}, "charges_with_no_value": {"+2": "In r²SCAN an electron lies in the film, away from the guest, in most or all of the cells."}, "doubts": ["Some of these results are doubtful; see the notes after them."], "notes_on_the_results": {"doubts": ["At charge +1 in cell 2, in r²SCAN, r²SCAN+rVV10, PBEsol, HSE06 and DD-PBE0, an electron lies in the film, away from the guest.", "At charge +3 in cell 2, in r²SCAN, r²SCAN+rVV10, PBEsol, HSE06 and DD-PBE0, an electron lies in the film, away from the guest.", "At charge +3 in cell 2, the state in HSE06 and DD-PBE0 has a moment of about 0 μB, but the structure was found with 2."]}, "run_times": ["the guest's starting places, by geometry alone, 2 runs: 11 to 12 s each on 4 vCPUs (AMD EPYC 9755).", "relaxations with a learned potential, and not DFT, 24 runs (111 atoms): 6 to 44 s each on one shared H100.", "relaxations at each charge, in r²SCAN at the searches' cutoff, in our DFT code, 2 runs (111 atoms): 339 to 397 s each on one H100.", "relaxations at each charge, in r²SCAN at the searches' cutoff, in our DFT code, 14 runs (111 atoms): 142 to 5,598 s each on 4 vCPUs (AMD EPYC 9755).", "relaxations of the film with the guest taken out, in r²SCAN at the searches' cutoff, in our DFT code, 6 runs (110 atoms): 425 to 1,819 s each on 4 vCPUs (AMD EPYC 9755).", "single points in r²SCAN, with the search for lower states, in our DFT code, 6 runs (110 atoms): 92 to 367 s each on 8 vCPUs (AMD EPYC 9755).", "single points in r²SCAN, then r²SCAN+rVV10, then PBEsol, with the search for lower states, in our DFT code, 14 runs (110 to 111 atoms): 94 to 735 s each on 8 vCPUs (AMD EPYC, AMD EPYC 9755, AMD EPYC 9845, Intel Xeon).", "single points in HSE06, then DD-PBE0, with the search for lower states, in our DFT code, 2 runs (110 atoms): 14 to 22 s each on one H200.", "single points in HSE06, then DD-PBE0, with the search for lower states, in our DFT code, 12 runs (111 atoms): 27 to 62 s each on one H100.", "the free atom in r²SCAN, in our DFT code (1 atoms): 62 s on 8 vCPUs (AMD EPYC).", "the free atom in r²SCAN+rVV10, in our DFT code (1 atoms): 88 s on 8 vCPUs (AMD EPYC).", "the free atom in PBEsol, in our DFT code (1 atoms): 135 s on 8 vCPUs (AMD EPYC).", "the free atom in HSE06, in our DFT code (1 atoms): 79 s on 8 vCPUs (AMD EPYC).", "the free atom in DD-PBE0, in our DFT code (1 atoms): 156 s on 8 vCPUs (AMD EPYC 9755).", "the guest's own crystal, relaxed in r²SCAN, in our DFT code (1 atoms): 11 s on 8 vCPUs (AMD EPYC).", "the guest's own crystal, relaxed in r²SCAN+rVV10, in our DFT code (1 atoms): 13 s on 8 vCPUs (AMD EPYC).", "the guest's own crystal, relaxed in PBEsol, in our DFT code (1 atoms): 10 s on 8 vCPUs (AMD EPYC)."]}